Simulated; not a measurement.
{"formula": "SrIrInSn", "space_group": "R3m", "property": "Mössbauer parameters", "of": {"nucleus": "119Sn"}, "method": {"name": "r²SCAN", "program": "dft", "known_error": "In our tests its isomer shifts missed 27 measured ones by 0.12 mm/s on average, and its splittings were typically a quarter off, and too large for tin(II)."}, "notes": ["The parameters are for atoms at rest. Velocities are for the γ ray of 23.87 keV. The splitting has the sign of eQVzz, for the excited level's tabulated quadrupole moment Q of −132 mb (Stone, IAEA, INDC(NDS)-0833, 2021).", "The isomer shift is against CaSnO₃ or SnO₂, from the density at the nucleus by a straight line that is fitted to the measured shifts of 27 sites. How well it ranks similar crystals hasn't been tested.", "Spin–orbit coupling is left out, which can move the gradients at and beside Ir, In and Sn. In our tests it moved some heavy elements' by next to nothing, and Bi's in Bi₂Se₃ by over half."], "structure": {"cell": {"a": 4.57, "c": 17.328}, "sites": [["Sr", "3a", 0, 0, 0], ["Ir", "3a", 0, 0, 0.1837], ["In", "3a", 0, 0, 0.7915], ["Sn", "3a", 0, 0, 0.549]], "relaxed_in": "r²SCAN", "starting_structure": "a calculated one from the Alexandria database"}, "values": {"sites": {"Sn": {"isomer_shift_mm_per_s": 1.79, "quadrupole_splitting_mm_per_s": -1.65, "Vzz_1e21_V_per_m2": 19.9, "asymmetry": 0, "Vzz_axis": "along c"}}}, "ground_state": {"method": "r²SCAN", "program": "dft", "energy_above_hull_meV_per_atom": 85, "magnetic_order": "none"}, "notes_on_the_results": {"notes": ["By Löwdin's projections, Sn's valence shell holds 1.29 s and 2.70 p electrons, of which the p orbital along the axis of Vzz holds 0.83 electrons, and the two across it 0.94 each on average. These counts move charge from anions to cations, so they compare only between sites with like neighbours, and to about 0.03 electron. In our tests an imbalance of under 0.2 electron followed the gradient poorly. In a few test crystals an s electron was worth about +3.6 mm/s of shift, and a p electron −0.4."]}, "run_times": {"this_property": ["r²SCAN single point with electric field gradients, 2 runs (4 atoms): 21 s (5,324 k-points) and 38 s (12,348 k-points) on 16 vCPUs (Intel Xeon).", "r²SCAN single point (4 atoms, 2,646 k-points): 33 s on 4 vCPUs (AMD EPYC).", "Together these used 18 vCPU-minutes."]}}